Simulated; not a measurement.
{"formula": "RbTbZnTe3", "space_group": "Cmcm", "property": "dielectric response", "method": {"name": "r²SCAN perturbation theory for the field, and r²SCAN+rVV10 finite displacements for the vibrations, at 0 K", "program": "our DFT code", "known_error": "In our tests against measurements, in r²SCAN, electronic permittivities of main-group and closed-shell compounds were typically 4% too high (65 crystals), and static ones under 20 were 4% off (85, mostly measured at room temperature), but no tested crystal had 4f in the core without being an oxide."}, "notes": ["The indices and the reflectance, at normal incidence, hold well below the gap and above the vibrations, and the polarisability is by Clausius and Mossotti's relation. A single permittivity is a mean over directions, and the single index and the reflectance follow from the mean electronic permittivity. The principal indices are listed lowest first, and the birefringence is their spread.", "Tensors have x along a and y in the plane of a and b, and a Born tensor is that of the atom at its site's listed position, with a row for each direction of the field. An element's sites are numbered in the structure's order.", "The listed frequencies are harmonic, at Γ and transverse, with each degenerate set given once. Stability away from Γ wasn't calculated.", "The values leave out spin–orbit coupling.", "The remaining notes are on the crystal's structure and ground state.", "Tb is calculated as trivalent, with its 4f electrons held in the core, so their moment and levels are left out. Its PAW file is pslibrary's, regenerated with an added f projector that was set by agreement with VASP.", "The gap in r²SCAN+rVV10 is typically 20 to 30% too narrow, by our tests.", "With spin–orbit coupling a gap in r²SCAN+rVV10 is usually too narrow, so it needn't be nearer the real one than the gap without.", "The ground state's values with spin–orbit coupling are our DFT code's without it, plus the changes that VASP finds in r²SCAN, since our DFT code can't add it with our PAW files that hold 4f electrons in the core."], "caution": "The crystal's structure or ground state is in some doubt; see the notes after the results.", "values": {"static_permittivity": 12.0, "electronic_permittivity": 6.25, "ionic_permittivity": 5.73, "refractive_index": 2.5, "principal_refractive_indices": [2.201, 2.633, 2.642], "birefringence": 0.441, "reflectance_below_the_gap": 0.184, "electronic_polarisability_Å3_per_formula_unit": 30.9, "static_permittivity_tensor": [[14.2, 0, 0], [0, 7.12, 0], [0, 0, 14.6]], "electronic_permittivity_tensor": [[6.98, 0, 0], [0, 4.85, 0], [0, 0, 6.93]], "born_charges_e": [{"site": "Rb", "mean": 1.37, "tensor": [[1.08, 0, 0], [0, 1.78, 0], [0, 0, 1.26]]}, {"site": "Tb", "mean": 3.62, "tensor": [[4.6, 0, 0], [0, 1.65, 0.52], [0, 0.47, 4.61]]}, {"site": "Zn", "mean": 1.52, "tensor": [[1.96, 0, 0], [0, 0.71, 0], [0, 0, 1.89]]}, {"site": "Te1", "mean": -2.23, "tensor": [[-2.3, 0, 0], [0, -1.13, 0], [0, 0, -3.25]]}, {"site": "Te2", "mean": -2.14, "tensor": [[-2.67, 0, 0], [0, -1.5, 0.08], [0, 0.11, -2.25]]}], "infrared_active_frequencies_cm-1": [26, 59, 62, 64, 68, 72, 81, 99, 106, 123, 125, 125, 136, 145, 185, 188], "permittivity_that_each_adds": [0.13, 0.04, 0.01, 0.05, 0.93, 0.01, 0.55, 0.0, 1.82, 0.03, 0.54, 1.13, 0.23, 0.1, 0.08, 0.1], "other_optical_frequencies_cm-1": [40, 47, 48, 53, 64, 71, 76, 94, 98, 105, 110, 118, 123, 126, 135, 165, 188], "highest_polar_longitudinal_frequency_cm-1": 196}, "structure": {"cell": {"a": 4.382, "b": 15.953, "c": 11.621}, "sites": [["Rb", "4c", 0, 0.2527, 0.25], ["Tb", "4a", 0, 0, 0], ["Zn", "4c", 0, 0.5388, 0.25], ["Te", "4c", 0, 0.9356, 0.25], ["Te", "8f", 0, 0.3711, 0.56]], "relaxed_in": "r²SCAN+rVV10", "starting_structure": "a calculated one from the Open Quantum Materials Database"}, "ground_state": {"method": "r²SCAN+rVV10", "program": "our DFT code", "energy_above_hull_meV_per_atom": 0, "magnetic_order_without_4f_moments": "none"}, "notes_on_the_results": {"notes": ["Of the 5.73 that the ions add to the mean permittivity, 1.82 comes from the vibration at 106 cm⁻¹ (kinetic energy 50% Te and 47% Tb), 1.13 from that at 125 cm⁻¹ (44% Tb, 43% Te and 13% Zn) and 0.93 from that at 68 cm⁻¹ (37% Te, 30% Rb, 21% Tb and 12% Zn). The lowest vibration that adds 0.1 or more is at 26 cm⁻¹ (44% Te, 32% Tb and 23% Rb), and adds 0.13. The polar vibrations' mean frequency, weighted by what each adds and taken over inverse squares, is 85 cm⁻¹.", "The lowest optical vibration's kinetic energy is 44% Te, 32% Tb and 23% Rb, and the highest one's 71% Zn and 28% Te.", "The structure's symmetry forbids piezoelectricity.", "The remaining notes are on the crystal's structure and ground state.", "The ground state's band edges weren't searched for again with spin–orbit coupling, so its gap with that may be too wide."]}, "run_times": {"this_property": ["Our DFT code, r²SCAN+rVV10 finite-difference Γ-point phonons with their ground state (12 atoms, 48 k-points): 6.5 min on 16 vCPUs (AMD EPYC).", "Our DFT code, r²SCAN DFPT permittivity and Born charges with their ground state (12 atoms, 48 k-points, 768-point k-mesh for the field's response in a reduced basis): 8.2 min on 16 vCPUs (AMD EPYC).", "Together these used 3.9 vCPU-hours."]}}